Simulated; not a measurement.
{"formula": "Cd2ZnTe2Se", "space_group": "Cmc2_1", "property": "lattice thermal conductivity", "of": {"temperature_K": 600}, "method": {"name": "the phonons' Boltzmann equation with three-phonon, four-phonon and isotope scattering, and wave-like tunnelling between branches, on forces from r²SCAN+rVV10", "program": "The DFT code, phono3py 4.13 and FourPhonon 1.3, with our own scripts for the force constants", "known_error": "In our tests near 300 K, some in PBEsol, crystals that were too anharmonic for this method or had imaginary modes came out at 0.3 to 4 times the measured value."}, "notes": ["Cd and Zn are ordered here on sites with like surroundings, over which a real sample may mix them at random. The conductivity is the ordered model's. Scattering by disorder is left out, so the disordered alloy's may be several times lower, above all where it mixes unlike masses.", "Wavevectors q are in the reciprocal axes of the conventional cell.", "The values leave out spin–orbit coupling.", "The remaining notes are on the crystal's structure and ground state.", "The gap in r²SCAN+rVV10 is typically 20 to 30% too narrow, by our tests.", "With spin–orbit coupling a gap in r²SCAN+rVV10 is usually too narrow, so it needn't be nearer the real one than the gap without."], "caution": "Some of these results are doubtful; see the notes after them.", "structure": {"cell": {"a": 13.283, "b": 7.594, "c": 7.158}, "sites": [["Cd", "8b", 0.1564, 0.1779, 0], ["Zn", "4a", 0, 0.3558, 0.4768], ["Te", "8b", 0.1562, 0.1794, 0.6063], ["Se", "4a", 0, 0.3562, 0.1321]], "relaxed_in": "r²SCAN+rVV10", "starting_structure": "a calculated one from the Alexandria database"}, "values": {"conductivity_W_per_m_K": null}, "ground_state": {"method": "r²SCAN+rVV10", "program": "dft", "energy_above_hull_meV_per_atom": 30, "magnetic_order": "none"}, "notes_on_the_results": {"notes": ["The conductivity isn't settled, since in displacements as large as thermal motion's at 600 K the cubic forces are 32.4% of the harmonic ones, and we trust force constants of the lattice at rest only up to 30%. Its phonons' widths are on average 5.4% of their frequencies. The fitted force constants give no imaginary phonon.", "The solution itself came to 1.49 W/(m K), as a mean over directions. That and the figures below may be far off, and count as no values. In our tests, crystals that were too anharmonic mostly came out at 0.4 to 0.9 times their measured conductivities, but CuI at 4 times. The force constants were fitted to the forces in 118 randomly displaced supercells, with Born charges found by perturbation theory with r²SCAN.", "By direction, the solution came to 1.42 W/(m K) along a, 1.45 along b and 1.60 along c.", "The heat capacity is 1.37 MJ/(m³ K). In displacements as large as classical thermal motion's, the cubic forces are 32% of the harmonic ones. The strongest bonds set that figure, which says little of a loosely held atom. Over all the modes, most of which carry little heat, the phonons' widths are on average 5.4% of their frequencies, and would be 3.3% without four-phonon scattering. Four-phonon collisions make 33% of the scattering of those that carry the heat.", "Half of the heat is carried by phonons below 23 cm⁻¹, and nine tenths below 77, in a spectrum that reaches 223. Half is carried by free paths of over 61 nm, in modes that hold 0.48% of the heat capacity. Half is carried by phonons that are faster than 1.6 km/s, and half by those that live longer than 31 ps. These medians follow whichever modes still carry the heat, so more scattering can raise them.", "By frequency, 42% of the heat is carried below 20 cm⁻¹, and from there, in steps of 10 cm⁻¹, the shares are 27, 8, 5, 3, 2, 2, 3 and 2%, with 4% above 100. By branch, counted from the lowest at each wavevector, the first 6 carry 26, 28, 19, 3, 2 and 2%, and the other 30 together 19%.", "These are the 8 modes with the largest shares of the heat on this mesh of 810 wavevectors, each with its number of equivalent wavevectors, its frequency, speed and lifetime, and their joint share: branch 3 at q = (1/5, 0, 0), ×2, 18 cm⁻¹, 3.5 km/s, 71 ps, 3.3%; branch 3 at q = (0, 0, 1/9), ×2, 21 cm⁻¹, 3.9 km/s, 54 ps, 3.2%; branch 3 at q = (0, 1/9, 0), ×2, 17 cm⁻¹, 3.5 km/s, 70 ps, 3.2%; branch 2 at q = (1/5, 1/9, 1/9), ×8, 16 cm⁻¹, 1.9 km/s, 60 ps, 2.7%; branch 3 at q = (1/5, 0, 1/9), ×4, 25 cm⁻¹, 3.3 km/s, 35 ps, 2.6%; branch 1 at q = (1/5, 1/9, 1/9), ×8, 14 cm⁻¹, 1.6 km/s, 75 ps, 2.2%; branch 3 at q = (0, 1/9, 1/9), ×4, 24 cm⁻¹, 3.3 km/s, 29 ps, 2.1%; branch 2 at q = (0, 1/9, 1/9), ×4, 14 cm⁻¹, 1.9 km/s, 77 ps, 2.0%. The modes nearest Γ also stand for the longer waves that the mesh misses, so their shares, and those of the lowest frequencies, depend on the mesh. The four-phonon rates are sampled at random, so the lifetime and share of a mode that is scattered mostly that way can be far off.", "It would be 55% higher without four-phonon scattering, the same with one isotope of each element, and 1% lower by relaxation times, which treat every collision as resisting the flow. Tunnelling between modes gives 9% of it, or 0.14 W/(m K), which is left out of the shares of the heat above. Our own correction for the longest sound waves, which phono3py's mesh samples poorly, gives 14% of the conductivity. In grains of 100 nm, whose walls scatter every phonon, it is 0.96 W/(m K), or 64% as much. Of the heat in those grains, tunnelling aside, half is carried below 29 cm⁻¹ and nine tenths below 93, and the lowest three branches carry 58%. With the bulk crystal's tunnelling, the conductivity within such a grain is 0.92 W/(m K) along a, 0.96 along b and 1.02 along c. Tunnelling isn't calculated again for the mean values without four-phonon scattering, with one isotope of each element and in grains, but is held at 0.14 W/(m K).", "By the fitted force constants, the lowest optical mode at Γ is 32 cm⁻¹, with 47% of its kinetic energy on Cd and 38% on Te; and the lowest mode of the waves that double the cell, at q = (0, 0, 1/2), is 27 cm⁻¹, moving the atoms mostly along a, with 46% of its kinetic energy on Cd and 39% on Te. Under 40 cm⁻¹ the fit can be off by tens of cm⁻¹, and can hide a weak instability.", "At 600 K its phonons are strongly damped. Heat then also shifts their frequencies, which is left out, and can change the value by a third or more.", "A separate calculation of its harmonic spectrum, by frozen waves, found no imaginary mode at its own wavevectors."]}, "run_times": {"this_property": ["Drawing of randomly displaced supercells: 2 s on 4 vCPUs (AMD EPYC).", "r²SCAN+rVV10 single point, 122 runs: from 14 s (36 atoms, 2×2×2 k-mesh) to 59 s (60 atoms, 2×2×2 k-mesh) on 16 vCPUs (AMD EPYC), summing to 57 min.", "r²SCAN DFPT permittivity and Born charges with their ground state (12 atoms, 72 k-points, 6×6×6 k-mesh for the density and further k-points of its own for the field's response): 8.9 min on 4 vCPUs (Intel Xeon 6975P-C).", "phono3py and FourPhonon, phonon Boltzmann transport with three-phonon scattering and randomly sampled four-phonon processes, after a fit of force constants to given forces (12 atoms, 810 three-phonon q-points): 3.8 min on 16 vCPUs (AMD EPYC).", "Together these used 17 vCPU-hours."]}}